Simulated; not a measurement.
{"film": "amorphous In–Ga oxide (In:Ga = 1:1)", "defect": "an oxygen vacancy", "method": "Plane-wave PAW DFT in VASP 6.6.1, with the potentials In_d, Ga_d_GW, Zn, O and H, at 450 eV, in a periodic amorphous cell of about 72 metal atoms, made self-consistent at the one k-point (¼, ¼, ¼). Each run begins with a rough one in PBEsol, which in a charged cell gives a BRMIX warning, as it starts from neutral atoms. Every run is a single point at a structure that r²SCAN relaxed in our DFT code, in a cell that a learned potential had quenched. A defect's structure is a minimum from a search about one site. It needn't be the lowest there, nor its charge the stable one. The cell has one defect for about 100 O, and a uniform background cancels any charge. Its O are matched to the perfect film's by the least movement, which also names any vacant site, and a distance from the defect is from the nearest of that site and its H. r²SCAN and LAK are meta-GGAs, and HSE06 is a screened hybrid. A hyperfine coupling, as ESR or ENDOR sees it, is between the cell's one unpaired electron and a nucleus, with the atoms at rest, scalar relativity and no spin–orbit coupling. It has an isotropic (Fermi contact) part and a dipolar one, and its principal values include both. The core's polarisation is included for O, and left out for the metals. The nuclear g-factors are 5.586 for ¹H, −0.758 for ¹⁷O, 1.231 for ¹¹⁵In, 1.344 for ⁶⁹Ga and 0.350 for ⁶⁷Zn, from PySCF's table. An atom's spin is that within its own sphere, so the atoms' spins add up to less than one, and H's small sphere holds only about 37% of a neutral H atom's. The spread is the share of the atoms over which the spin lies, by the participation ratio of their spins' sizes. The pattern's standard deviation is that in field of all the ESR lines together, resolved splittings included, from the couplings of all the cell's In, Ga and H, taken as those isotopes, over all directions, at a g of 2 and in a much greater field. It isn't one line's width, and where one nucleus gives most of it, ESR may see separate lines. In, Ga and Zn count as bonded to O within 2.65, 2.35 and 2.5 Å, and to H within 2.45, 2.2 and 2.25, and H to O within 1.3.", "film's_making": "The film is modelled by 8 cubic, periodic and stoichiometric cells of 180 atoms, with no surface and no hydrogen of their own. A learned potential cooled each from a melt, at 10 K/ps from 1,900 to 700 K, at no pressure. r²SCAN relaxed the cells to zero pressure, though a cube keeps a shear stress of about 1 GPa, and aged them: it put a vacancy (neutral, and +2) or a proton at each O, or a hydride beside each metal atom, relaxed, undid that and relaxed again, and kept any form that was over 0.04 eV lower with no O–O or metal–metal bond. A wider search can still find lower ones. A sputtered or ALD film isn't made so, and its structure may differ.", "known_errors": "Such a form is almost never the stable one, and many sites have none. Of about 2,100, 99% lay over the mean of the two neighbouring charges in HSE06, and a neutral H atom by 1.7 to 3.2 eV. In eight small radicals in r²SCAN, each element's largest principal values were on average within 3% of those of PySCF with all electrons. In another, whose spin lies in a p orbital of O, r²SCAN's isotropic part there was 50% too large, and HSE06's 4%. At a Zn with spin in its d shell, the core's term that is left out can exceed the isotropic coupling. In six defects' cells in r²SCAN, four k-points moved the largest isotropic coupling by at most 3%, though in three the gap closed, so a larger cell, which wasn't tried, might not hold the electron so. LAK's and HSE06's values are at r²SCAN's structure, and would differ at their own. No second code has repeated a film.", "lab_check": "Against the largest principal values at ten nuclei, of interstitial Zn in ZnSe, H in CaF₂, muonium in MgO and the radicals ZnH, GaO and InO, HSE06's median miss was 5%, with eight within 30%, which passes our bars of 15% and three quarters. r²SCAN's was 5%, and LAK's 6%. But the only Ga and In among them, in GaO and InO, were 46 and 68% too small in HSE06, 30 and 44% in r²SCAN, and 10 and 12% in LAK. We found no measured coupling of a vacancy, or in a film.", "series": "Hyperfine couplings: oxygen vacancies in amorphous In–Ga oxide (In:Ga = 1:1)", "cell": {"name": "cell 4, site 91", "atoms_with_no_defect": "In36 Ga36 O108", "side_Å": 13.31, "film's_density_g/cm³": 6.02}, "charge": "+1", "metals_about_the_vacant_site_in_the_perfect_film": "In3Ga", "about_this_form": ["A wider search in r²SCAN has since found a lower form at this site and charge."], "electrons": "one more than O²⁻, OH⁻, H⁻ and H₂ need", "spin's_spread": {"r²SCAN": 0.058, "LAK": 0.054, "HSE06": 0.048}, "atom_with_the_most_spin_in_its_sphere": {"r²SCAN": "In 15", "LAK": "In 15", "HSE06": "In 15"}, "nuclei,_which_are_any_H_and_the_atoms_with_the_most_spin_or_contact_density": [{"nucleus": "¹¹⁵In of atom 15", "neighbours": "O at 2.05, 2.09, 2.12 and 2.17 Å; nearest metal Ga at 3.00 Å", "from_the_defect_Å": 2.14, "in_the_perfect_film": "O at 2.04, 2.09, 2.11, 2.15 and 2.16 Å; nearest metal Ga at 2.99 Å", "moved_from_there_Å": 0.03, "spin_in_s,_p_and_d": {"r²SCAN": "0.073 0.068 0.008", "LAK": "0.077 0.077 0.006", "HSE06": "0.084 0.068 0.009"}, "isotropic_coupling_MHz": {"r²SCAN": 2239, "LAK": 2234, "HSE06": 2349}, "principal_values_MHz": {"r²SCAN": [2163, 2170, 2383], "LAK": [2151, 2158, 2392], "HSE06": [2270, 2275, 2502]}}, {"nucleus": "¹⁷O of atom 115", "neighbours_(and_how_many_O_each_metal_has)": "In at 2.10 Å (7 O), In at 2.10 Å (5 O), In at 2.17 Å (4 O), In at 2.28 Å (7 O)", "from_the_defect_Å": 2.95, "in_the_perfect_film": "In at 2.09 Å (7 O), In at 2.15 Å (6 O), In at 2.15 Å (5 O), In at 2.27 Å (7 O)", "moved_from_there_Å": 0.04, "spin_in_s,_p_and_d": {"r²SCAN": "0.007 0.054 0.000", "LAK": "0.007 0.057 0.000", "HSE06": "0.008 0.053 0.000"}, "isotropic_coupling_MHz": {"r²SCAN": -67.6, "LAK": -68.0, "HSE06": -72.5}, "principal_values_MHz": {"r²SCAN": [-56.6, -57.1, -89.0], "LAK": [-57.4, -57.6, -88.8], "HSE06": [-61.1, -61.7, -94.7]}}, {"nucleus": "¹⁷O of atom 128", "neighbours_(and_how_many_O_each_metal_has)": "Ga at 2.00 Å (4 O), Ga at 2.12 Å (5 O), In at 2.21 Å (5 O), In at 2.32 Å (6 O)", "from_the_defect_Å": 2.07, "in_the_perfect_film": "Ga at 1.95 Å (5 O), In at 2.11 Å (6 O), In at 2.16 Å (6 O)", "moved_from_there_Å": 0.81, "spin_in_s,_p_and_d": {"r²SCAN": "0.007 0.042 0.000", "LAK": "0.007 0.047 0.000", "HSE06": "0.008 0.038 0.000"}, "isotropic_coupling_MHz": {"r²SCAN": -67.7, "LAK": -69.1, "HSE06": -70.8}, "principal_values_MHz": {"r²SCAN": [-58.8, -59.4, -84.9], "LAK": [-60.4, -60.5, -86.4], "HSE06": [-61.8, -62.5, -88.1]}}, {"nucleus": "¹¹⁵In of atom 21", "neighbours": "O at 2.06, 2.11, 2.14, 2.17 and 2.30 Å; nearest metal Ga at 2.92 Å", "from_the_defect_Å": 2.34, "in_the_perfect_film": "O at 2.08, 2.16, 2.17, 2.20, 2.21 and 2.33 Å; nearest metal Ga at 2.96 Å", "moved_from_there_Å": 0.14, "spin_in_s,_p_and_d": {"r²SCAN": "0.012 0.008 0.004", "LAK": "0.010 0.008 0.005", "HSE06": "0.012 0.009 0.004"}, "isotropic_coupling_MHz": {"r²SCAN": 350, "LAK": 266, "HSE06": 337}, "principal_values_MHz": {"r²SCAN": [336, 338, 375], "LAK": [252, 254, 292], "HSE06": [323, 325, 364]}}, {"nucleus": "¹¹⁵In of atom 17", "neighbours": "O at 2.07, 2.10, 2.15, 2.21 and 2.21 Å; nearest metal Ga at 3.15 Å", "from_the_defect_Å": 2.45, "in_the_perfect_film": "O at 2.11, 2.15, 2.16, 2.18, 2.26 and 2.39 Å; nearest metal Ga at 3.02 Å", "moved_from_there_Å": 0.12, "spin_in_s,_p_and_d": {"r²SCAN": "0.007 0.001 0.001", "LAK": "0.005 -0.001 0.001", "HSE06": "0.008 0.001 0.001"}, "isotropic_coupling_MHz": {"r²SCAN": 210, "LAK": 145, "HSE06": 219}, "principal_values_MHz": {"r²SCAN": [204, 206, 220], "LAK": [139, 142, 156], "HSE06": [212, 214, 231]}}, {"nucleus": "¹¹⁵In of atom 34", "neighbours": "O at 2.10, 2.12, 2.23, 2.23, 2.24, 2.40 and 2.60 Å; nearest metal Ga at 3.00 Å", "from_the_defect_Å": 4.77, "in_the_perfect_film": "O at 2.09, 2.12, 2.23, 2.24, 2.27, 2.40 and 2.53 Å; nearest metal Ga at 3.02 Å", "moved_from_there_Å": 0.04, "spin_in_s,_p_and_d": {"r²SCAN": "0.004 0.002 0.000", "LAK": "0.004 0.002 0.000", "HSE06": "0.004 0.002 0.000"}, "isotropic_coupling_MHz": {"r²SCAN": 131, "LAK": 104, "HSE06": 122}, "principal_values_MHz": {"r²SCAN": [129, 129, 136], "LAK": [102, 102, 109], "HSE06": [119, 119, 127]}}], "ESR_pattern's_standard_deviation_mT": {"whole": {"r²SCAN": 234.5, "LAK": 232.0, "HSE06": 245.4}, "without_the_nucleus_that_adds_most": {"r²SCAN": 46.1, "LAK": 34.4, "HSE06": 44.8}}, "run_times": ["r²SCAN single point with spin, and hyperfine couplings, in VASP (179 atoms): 1,643 s on 16 vCPUs (Intel Xeon).", "LAK single point with spin, and hyperfine couplings, in VASP (179 atoms): 3,390 s on 16 vCPUs (AMD EPYC).", "HSE06 single point with spin, and hyperfine couplings, in VASP (179 atoms): 3,401 s on 32 vCPUs (AMD EPYC)."]}